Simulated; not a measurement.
{"formula": "Cu6NbVSe8", "space_group": "P-42m", "property": "infrared spectrum", "method": {"name": "r²SCAN, from the harmonic vibrations at Γ and the Born charges", "program": "dft", "known_error": "In our tests of r²SCAN on 200 measured infrared and Raman lines of 41 crystals, half of the frequencies were within 1.6% and nine in ten within 7%, soft ones worst, but no intensity was compared with a measurement."}, "notes": ["By symmetry, the optical modes are 5A1 + 2B1, seen in Raman spectra alone; 8B2 + 13E, seen in both Raman and infrared spectra; and 4A2, seen in neither.", "Only a few kinds of bond are examined in naming a mode's motion, so it may also stretch others.", "The lines are at their harmonic, transverse frequencies. Stability away from Γ wasn't calculated. Intensities are areas, averaged over directions and for a mole of the formula as it's written. A relative one has the largest as 100, and is null where symmetry forbids the line. Brackets give the direction of the field that is absorbed. Only the main shares of the kinetic energy are given.", "The remaining notes are on the crystal's structure and ground state.", "r²SCAN puts Cu's and Ag's filled d levels too high, so such a compound's gap is typically 0.6 to 1.1 eV too narrow, and can close."], "values": {"infrared_active_lines": 21, "strongest_line_cm-1": 316, "its_intensity_km_per_mol": 148, "total_intensity_km_per_mol": 463, "highest_polar_longitudinal_frequency_cm-1": 353, "lines": [{"frequency_cm-1": 40, "symmetry": "E (⊥ c)", "relative_intensity": 0, "raman_active": true, "kinetic_energy": "Se 53%, Cu 35%"}, {"frequency_cm-1": 70, "symmetry": "E (⊥ c)", "relative_intensity": 0, "raman_active": true, "kinetic_energy": "Cu 53%, Se 45%"}, {"frequency_cm-1": 76, "symmetry": "A2", "relative_intensity": null, "raman_active": false, "kinetic_energy": "Cu 59%, Se 41%"}, {"frequency_cm-1": 76, "symmetry": "E (⊥ c)", "relative_intensity": 0, "raman_active": true, "kinetic_energy": "Cu 59%, Se 41%"}, {"frequency_cm-1": 78, "symmetry": "B2 (∥ c)", "relative_intensity": 0, "raman_active": true, "kinetic_energy": "Se 51%, Cu 41%"}, {"frequency_cm-1": 83, "symmetry": "A2", "relative_intensity": null, "raman_active": false, "kinetic_energy": "Cu 64%, Se 36%"}, {"frequency_cm-1": 130, "symmetry": "A1", "relative_intensity": null, "raman_active": true, "kinetic_energy": "Se 53%, Cu 47%"}, {"frequency_cm-1": 135, "symmetry": "E (⊥ c)", "relative_intensity": 11, "raman_active": true, "kinetic_energy": "Cu 63%, Se 25%"}, {"frequency_cm-1": 137, "symmetry": "E (⊥ c)", "relative_intensity": 6, "raman_active": true, "kinetic_energy": "Cu 57%, Se 32%"}, {"frequency_cm-1": 138, "symmetry": "B2 (∥ c)", "relative_intensity": 0, "raman_active": true, "kinetic_energy": "Cu 40%, Se 31%, Nb 29%"}, {"frequency_cm-1": 141, "symmetry": "B2 (∥ c)", "relative_intensity": 10, "raman_active": true, "kinetic_energy": "Cu 50%, Se 47%"}, {"frequency_cm-1": 144, "symmetry": "E (⊥ c)", "relative_intensity": 6, "raman_active": true, "kinetic_energy": "Se 60%, Cu 34%"}, {"frequency_cm-1": 161, "symmetry": "E (⊥ c)", "relative_intensity": 6, "raman_active": true, "kinetic_energy": "Cu 63%, Se 22%", "motion": "stretches Cu–Se"}, {"frequency_cm-1": 163, "symmetry": "B2 (∥ c)", "relative_intensity": 5, "raman_active": true, "kinetic_energy": "Se 42%, Cu 42%, V 16%"}, {"frequency_cm-1": 168, "symmetry": "B1", "relative_intensity": null, "raman_active": true, "kinetic_energy": "Se 100%"}, {"frequency_cm-1": 174, "symmetry": "E (⊥ c)", "relative_intensity": 0, "raman_active": true, "kinetic_energy": "Se 57%, Cu 42%", "motion": "stretches Cu–Se"}, {"frequency_cm-1": 175, "symmetry": "A1", "relative_intensity": null, "raman_active": true, "kinetic_energy": "Se 88%", "motion": "stretches Cu–Se"}, {"frequency_cm-1": 177, "symmetry": "A2", "relative_intensity": null, "raman_active": false, "kinetic_energy": "Se 62%, Cu 38%", "motion": "stretches Cu–Se"}, {"frequency_cm-1": 180, "symmetry": "B2 (∥ c)", "relative_intensity": 0, "raman_active": true, "kinetic_energy": "Se 57%, Cu 41%", "motion": "stretches Cu–Se"}, {"frequency_cm-1": 186, "symmetry": "B1", "relative_intensity": null, "raman_active": true, "kinetic_energy": "Se 100%"}, {"frequency_cm-1": 188, "symmetry": "E (⊥ c)", "relative_intensity": 5, "raman_active": true, "kinetic_energy": "Cu 59%, Se 41%", "motion": "stretches Cu–Se"}, {"frequency_cm-1": 194, "symmetry": "A2", "relative_intensity": null, "raman_active": false, "kinetic_energy": "Se 61%, Cu 39%", "motion": "stretches Cu–Se"}, {"frequency_cm-1": 197, "symmetry": "E (⊥ c)", "relative_intensity": 0, "raman_active": true, "kinetic_energy": "Se 55%, Cu 45%", "motion": "stretches Cu–Se"}, {"frequency_cm-1": 199, "symmetry": "A1", "relative_intensity": null, "raman_active": true, "kinetic_energy": "Se 68%, Cu 32%", "motion": "stretches Cu–Se"}, {"frequency_cm-1": 202, "symmetry": "B2 (∥ c)", "relative_intensity": 0, "raman_active": true, "kinetic_energy": "Se 53%, Cu 47%", "motion": "stretches Cu–Se"}, {"frequency_cm-1": 207, "symmetry": "E (⊥ c)", "relative_intensity": 0, "raman_active": true, "kinetic_energy": "Se 53%, Cu 47%", "motion": "stretches Cu–Se"}, {"frequency_cm-1": 234, "symmetry": "A1", "relative_intensity": null, "raman_active": true, "kinetic_energy": "Se 96%"}, {"frequency_cm-1": 243, "symmetry": "A1", "relative_intensity": null, "raman_active": true, "kinetic_energy": "Se 95%"}, {"frequency_cm-1": 316, "symmetry": "B2 (∥ c)", "relative_intensity": 54, "raman_active": true, "kinetic_energy": "Nb 55%, Se 41%"}, {"frequency_cm-1": 316, "symmetry": "E (⊥ c)", "relative_intensity": 100, "raman_active": true, "kinetic_energy": "Nb 56%, Se 38%"}, {"frequency_cm-1": 350, "symmetry": "E (⊥ c)", "relative_intensity": 74, "raman_active": true, "kinetic_energy": "V 73%, Se 23%", "motion": "stretches V–Se"}, {"frequency_cm-1": 351, "symmetry": "B2 (∥ c)", "relative_intensity": 34, "raman_active": true, "kinetic_energy": "V 74%, Se 23%", "motion": "stretches V–Se"}]}, "structure": {"cell": {"a": 5.624, "c": 11.238}, "sites": [["Cu", "2e", 0.5, 0, 0], ["Cu", "2f", 0.5, 0, 0.5], ["Cu", "2g", 0, 0, 0.2523], ["Nb", "1a", 0, 0, 0], ["V", "1c", 0, 0, 0.5], ["Se", "4n", 0.2414, 0.2414, 0.38], ["Se", "4n", 0.2509, 0.2509, 0.8738]], "relaxed_in": "r²SCAN", "starting_structure": "a calculated one from the Materials Project"}, "ground_state": {"method": "r²SCAN", "program": "dft", "energy_above_hull_meV_per_atom": 0, "magnetic_order": "none"}, "notes_on_the_results": {"notes": ["The Born charges, as means over directions and each element's atoms, are 0.25 for Cu, 1.75 for Nb, 1.10 for V and −0.54 for Se. A line's dipole needn't follow from the mean Born charges, since their principal values run from −1.69 to 0.16 for Se."]}, "run_times": {"this_property": ["r²SCAN DFPT Γ-point phonons, permittivity and Born charges with their ground state (16 atoms, 64 k-points, further k-points of its own for the field's response): 2.5 min on 16 vCPUs (Intel Xeon)."]}}